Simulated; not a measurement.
{"reaction": "[Mn(H₂O)₆]²⁺ + HO₂⁻ ⇌ [Mn(HO₂)(H₂O)₅]⁺ + H₂O", "what": "Binding of HO₂⁻, to give Mn(II) with 1 × peroxide, at a net charge of +1", "ligand": {"name": "peroxide", "as_a_neutral_molecule": "H₂O₂", "SMILES_without_its_movable_protons,_and_with_its_donors_numbered": "[O-:1][O-:2]"}, "about": "An equilibrium in water at 25 °C and infinite dilution, of the sort that decides what wet etches, cleans and polishes dissolve and keep in solution. A complex here has one central atom, and is given in its lowest form found, with whatever number of bound waters that has. Ions and ligands are crossed to fill series, so many of these species would really precipitate, polymerise or react further, or form too slowly to be seen, and none of that is considered.", "series": ["Binding of HO₂⁻, to give M(II) with 1 × peroxide, at a net charge of +1", "Binding of L, with a charge of −1, to give Mn(II) with 1 × L, at a net charge of +1", "Binding of HO₂⁻, to give Mn(II) with n × peroxide, at a net charge of +2 − n"], "method": {"solvent": "There are two models of the water, both inside a continuum. The fuller one gives each solute 12 explicit outer waters, beyond any that are bound to its centre. The other has no outer waters. The continuum has no hydrogen bonds, and hydrates small or highly charged ions too weakly, so without outer waters a reaction that neutralises charge is often too favourable by many powers of ten.", "structures": "The learned potential OrbMol-v2, with a cheap continuum and corrections from DFT, searched the number of bound waters, the donors, the protons' places, the shape and the conformation. The lowest forms were then relaxed in B3LYP-D4 by PySCF, in C-PCM water with SMD's radii, with def2-SVP on H to F, def2-TZVP on heavier atoms (less the main groups' f functions), and diffuse functions on N, chalcogens and halogens. They were ranked by their free energy in ωB97M-V, the main method, less 8 kJ/mol for each bound water, which is our estimate of its gain from outer waters. The lowest was given outer waters, as were any close second and any likely form with one or two more bound waters, which may last only among outer ones. The lowest of those was then taken, by that method and the potential's vibrations, or by DFT's own where those were in doubt. It's used in every method. The model with no outer waters uses the form from which that cluster was begun, which needn't be its own lowest. Except under its clusters, a species is described below as it is with no outer waters.", "outer_waters": "The learned potential searched about 250 arrangements of the outer waters on that form, and B3LYP-D4 relaxed the whole of the likeliest cluster in which the solute keeps its protons and ligands. Its vibrations are from one-sided differences of DFT's forces, less the potential's estimate of their anharmonic error. A solute X has the chemical potential of X(H₂O)₁₂, less that of (H₂O)₁₂ at a twelfth of the liquid's concentration. One minimum so stands for the liquid's many arrangements. Bound waters may come off as it relaxes, which leaves more than 12 outer ones, and those further ones are subtracted at water's own chemical potential. The solute's conformation isn't searched again among the waters, so it may keep an inner hydrogen bond that they would really open. A free ligand, or an ion with only water's ligands, usually has the mean of two or three independent searches. Any CCSD(T) value with outer waters is ωB97M-V's, plus what CCSD(T) changes in the reaction without them, in which each proton is for this counted as H₃O⁺ less H₂O. There is none if a species has another form among the waters.", "free_energies": "All methods share the terms for nuclear motion: a rigid rotor with B3LYP-D4's unscaled harmonic vibrations, from differences of its forces, with Grimme's free-rotor entropy for modes under about 100 cm⁻¹. Small imaginary wavenumbers, which waters' nearly free turns often give, count as real. The terms include the spin's multiplicity and the symmetry number, which for a complex and its clusters is that of its donors on the nearest ideal polyhedron, halved if it's chiral and its ligand isn't. A linear complex has the whole molecule's, if that is larger. Other forms, conformers and orbital degeneracy aren't counted. Solutes are at 1 mol/L, and water is the pure liquid.", "energies": "Final energies are single points by PySCF, in the def2-TZVPD basis with density fitting, in SMD's continuum of water at 25 °C, with SMD18's radii for Br and I and at least 2 Å for each metal. Elements past Kr have def2's scalar-relativistic core potentials, and there is no other relativity, no spin–orbit coupling and no counterpoise correction. The second continuum is C-PCM, with 1.2 times the van der Waals radii (1.32 Å for H, and at least 2.4 Å for metals) and no surface tensions. The values in a vacuum are on the same structures. There most ions with two or more negative charges don't bind their last electrons, which only the basis holds in. Open shells are unrestricted. Several fillings of the centre's open shell were tried where its levels lie close.", "water": "With outer waters, a water molecule's chemical potential is the step from (H₂O)₁₂ to (H₂O)₁₃, by the means of about 16 searches of each. Without them, it's that of one molecule in the continuum, at 55.34 mol/L.", "properties": "Charges, spins and Wiberg's bond orders are of ωB97M-V's orbitals in SMD, in intrinsic atomic orbitals that are built on the free atoms' Hartree–Fock orbitals. The frontier levels are that calculation's too, where the lowest empty one is often a diffuse state, and the dipole is about the centre of mass.", "tests": "Of 464 species that were searched again with twice the starts, 13 came out over 14 kJ/mol lower with outer waters, which is 2.5 powers of ten in a constant, and 13 as much higher. The largest fall was 25 kJ/mol. Of 925 searches of outer waters on ions that had several, 1 ended over 25 kJ/mol above their middle one, or the lower of two. Such a stray is left out, but wouldn't be noticed in a complex with a ligand, which nearly always has only one. In 189 reactions with no outer waters, ωB97M-V/def2-QZVPPD was 2.9 kJ/mol from the main method on average (4.2% of their free energies' mean size). In 189 reactions with no outer waters, ωB97M-V by Psi4 was 0.9 kJ/mol from the main method on average (1.3% of their free energies' mean size).", "runs": "The runs below include those on rival forms, whose warnings needn't apply to the forms that are used."}, "results": [{"model": "with 12 outer waters", "equation": "[Mn(H₂O)₆]²⁺ + HO₂⁻ ⇌ [Mn(HO₂)(H₂O)₅]⁺ + H₂O", "known_error": "Against 553 binding constants that were measured, or follow from measured constants, ωB97M-V's values with 12 outer waters were 2.5 powers of ten off on average (50% of their mean size), with a mean error of +1.8. The other methods' average misses were: PBE0-D3(BJ) 3.3, r²SCAN-D4 2.9, CCSD(T) 2.5 (on 131). Between like-charged cases that differ only in the ion or the ligand, the 2741 changes were off by 67% of their measured mean size, and 92% of the 1754 of a power of ten or more had the right sign. Within one oxidation state, the 2708 changes were off by 67% of their measured mean size, and 92% of the 1736 of a power of ten or more had the right sign. The check of ωB97M-V, whose marks were 2 powers of ten, 50% and 85%, was missed. For the 172 with a ligand that we class, like this one, as binding by two donors, the mean error was +2.3, with a standard deviation of 1.8. For the 137 with this case's charges, the mean error was +1.3, with a standard deviation of 2.0. For the 22 with this ion, the mean error was +1.9, with a standard deviation of 3.3. Too few have this ligand to give an error for those.", "scatter": "Independent searches of one solute's outer waters scatter by about 6 kJ/mol, which here is a standard deviation of about 1.4 in the value.", "log₁₀ K of binding": {"ωB97M-V": 3.3, "PBE0-D3(BJ)": 3.0, "r²SCAN-D4": 3.1}, "agreement": "The 3 methods agree in sign, and span 0.3, or 9% of ωB97M-V's value. They share the structures and the model of the water, whose errors aren't in that spread."}, {"model": "with no outer waters", "equation": "[Mn(H₂O)₆]²⁺ + HO₂⁻ ⇌ [Mn(HO₂)(H₂O)₅]⁺ + H₂O", "known_error": "Against 553 binding constants that were measured, or follow from measured constants, ωB97M-V's values with no outer waters were 9.3 powers of ten off on average (185% of their mean size), with a mean error of +9.3. The other methods' average misses were: PBE0-D3(BJ) 10.0, r²SCAN-D4 10.1, LC-ωPBE-D3(BJ) 10.4, CCSD(T) 9.1 (on 188). Between like-charged cases that differ only in the ion or the ligand, the 2741 changes were off by 121% of their measured mean size, and 93% of the 1754 of a power of ten or more had the right sign. Within one oxidation state, the 2708 changes were off by 120% of their measured mean size, and 93% of the 1736 of a power of ten or more had the right sign. The check of ωB97M-V, whose marks were 2 powers of ten, 50% and 85%, was missed. For the 172 with a ligand that we class, like this one, as binding by two donors, the mean error was +9.8, with a standard deviation of 4.6. For the 137 with this case's charges, the mean error was +7.7, with a standard deviation of 4.2. For the 22 with this ion, the mean error was +7.7, with a standard deviation of 5.3. Too few have this ligand to give an error for those.", "log₁₀ K of binding": {"ωB97M-V": 9.2, "PBE0-D3(BJ)": 9.6, "r²SCAN-D4": 10.8, "LC-ωPBE-D3(BJ)": 9.0}, "agreement": "The 4 methods agree in sign, and span 1.8, or 20% of ωB97M-V's value. They share the structures and the model of the water, whose errors aren't in that spread.", "in_another_continuum": {"ωB97M-V in C-PCM": 16.1}}], "free_energy's_parts_kJ_per_mol": {"ωB97M-V energy in a vacuum": -936.1, "ωB97M-V SMD solvation": 867.6, "B3LYP-D4 nuclear motion, with spin and symmetry": 16.0, "total with no outer waters": -52.6, "ωB97M-V change to the model with outer waters": 33.9, "total with 12 outer waters": -18.7}, "species": [{"species": "[Mn(H₂O)₆]²⁺", "spin": "sextet", "spins_tried": ["sextet"], "ωB97M-V_⟨S²⟩": 8.752, "coordination_number": 6, "shape": "octahedral", "bonds_to_the_centre": [{"donor": "H₂O", "B3LYP-D4_lengths_Å": [2.21, 2.212, 2.213, 2.213, 2.215, 2.215], "ωB97M-V_bond_orders": [0.15, 0.15, 0.15, 0.15, 0.15, 0.15]}], "ωB97M-V_charges_e": {"Mn": 1.48, "H₂O, on average": 0.09}, "ωB97M-V_spin_on_the_centre": 4.81, "most_positive_proton": {"on": "O", "ωB97M-V_charge_e": 0.435, "B3LYP-D4_bond_length_Å": 0.971}, "ωB97M-V_levels_eV": {"highest filled": -10.016, "lowest empty": 0.285}, "ωB97M-V_dipole_D": 3.4, "ωB97M-V_SMD_solvation_energy_kJ_per_mol": -900.8, "B3LYP-D4_zero_point_energy_kJ_per_mol": 376.2, "symmetry_number": 24, "searched": {"relaxations by the learned potential": 264, "constitutions ranked by DFT": 10, "forms that DFT began to relax": 6}, "other_forms": [{"form": "[Mn(H₂O)₇]²⁺", "spin": "sextet", "shape": "capped trigonal prismatic", "donors": {"H₂O": 7}, "free_energy_above_it_with_no_outer_waters_kJ_per_mol": {"ωB97M-V": 15.7, "PBE0-D3(BJ)": 20.6, "r²SCAN-D4": 13.2, "LC-ωPBE-D3(BJ)": 22.6}}, {"form": "[Mn(H₂O)₅]²⁺", "spin": "sextet", "shape": "trigonal bipyramidal", "donors": {"H₂O": 5}, "free_energy_above_it_with_no_outer_waters_kJ_per_mol": {"ωB97M-V": 18.7, "PBE0-D3(BJ)": 15.2, "r²SCAN-D4": 19.7, "LC-ωPBE-D3(BJ)": 13.6}}], "forms_compared_with_outer_waters": {"about": "Each is from its own search, and as DFT left it. Their free energies are by ωB97M-V and the learned potential's vibrations, and are unsure by about 10 kJ/mol. ", "forms": [{"form": "[Mn(H₂O)₆]²⁺", "spin": "sextet", "shape": "octahedral", "donors": {"H₂O": 6}, "free_energy_kJ_per_mol": 0}, {"form": "[Mn(H₂O)₇]²⁺", "spin": "sextet", "shape": "capped trigonal prismatic", "donors": {"H₂O": 7}, "free_energy_kJ_per_mol": 14}]}, "its_clusters_with_outer_waters": [{"hydrogen_bonds_given_to_the_outer_waters": 12, "hydrogen_bonds_taken_from_them": 3, "ωB97M-V_charge_on_them_e": 0.6, "B3LYP-D4_bonds_to_the_centre_Å": {"H₂O": [2.188, 2.193, 2.224, 2.242, 2.256, 2.274]}, "ωB97M-V_chemical_potential_less_that_with_no_outer_waters_kJ_per_mol": -12.7}, {"hydrogen_bonds_given_to_the_outer_waters": 12, "hydrogen_bonds_taken_from_them": 4, "ωB97M-V_charge_on_them_e": 0.56, "B3LYP-D4_bonds_to_the_centre_Å": {"H₂O": [2.191, 2.219, 2.229, 2.239, 2.254, 2.256]}, "ωB97M-V_chemical_potential_less_that_with_no_outer_waters_kJ_per_mol": -19.8}]}, {"species": "HO₂⁻", "spin": "singlet", "the_ligands'_movable_protons_are_on": {"O": 1}, "most_positive_proton": {"on": "O", "ωB97M-V_charge_e": 0.394, "B3LYP-D4_bond_length_Å": 0.971}, "ωB97M-V_most_negative_donor's_charge_e": -0.85, "ωB97M-V_levels_eV": {"highest filled": -8.121, "lowest empty": 1.699}, "ωB97M-V_dipole_D": 3.72, "ωB97M-V_SMD_solvation_energy_kJ_per_mol": -365.7, "B3LYP-D4_zero_point_energy_kJ_per_mol": 34.9, "symmetry_number": 1, "searched": {"relaxations by the learned potential": 88, "constitutions ranked by DFT": 1, "forms that DFT began to relax": 3}, "its_clusters_with_outer_waters": [{"hydrogen_bonds_given_to_the_outer_waters": 1, "hydrogen_bonds_taken_from_them": 5, "ωB97M-V_charge_on_them_e": -0.4, "ωB97M-V_chemical_potential_less_that_with_no_outer_waters_kJ_per_mol": -34.4}, {"hydrogen_bonds_given_to_the_outer_waters": 1, "hydrogen_bonds_taken_from_them": 5, "ωB97M-V_charge_on_them_e": -0.4, "ωB97M-V_chemical_potential_less_that_with_no_outer_waters_kJ_per_mol": -32.3}, {"hydrogen_bonds_given_to_the_outer_waters": 1, "hydrogen_bonds_taken_from_them": 4, "ωB97M-V_charge_on_them_e": -0.36, "ωB97M-V_chemical_potential_less_that_with_no_outer_waters_kJ_per_mol": -36.6}]}, {"species": "[Mn(HO₂)(H₂O)₅]⁺", "spin": "sextet", "spins_tried": ["sextet"], "ωB97M-V_⟨S²⟩": 8.752, "coordination_number": 6, "shape": "octahedral", "opposite_each_other": ["H₂O and H₂O", "H₂O and H₂O", "H₂O and O of HO₂"], "bonds_to_the_centre": [{"donor": "O of HO₂", "B3LYP-D4_lengths_Å": [2.076], "ωB97M-V_bond_orders": [0.27]}, {"donor": "H₂O", "B3LYP-D4_lengths_Å": [2.229, 2.25, 2.253, 2.254, 2.258], "ωB97M-V_bond_orders": [0.14, 0.13, 0.14, 0.14, 0.14]}], "ωB97M-V_charges_e": {"Mn": 1.45, "HO₂": -0.77, "H₂O, on average": 0.07}, "ωB97M-V_spin_on_the_centre": 4.79, "the_ligands'_movable_protons_are_on": {"O": 1}, "most_positive_proton": {"on": "O", "ωB97M-V_charge_e": 0.433, "B3LYP-D4_bond_length_Å": 0.971}, "ωB97M-V_levels_eV": {"highest filled": -8.532, "lowest empty": 0.442}, "ωB97M-V_dipole_D": 11.21, "ωB97M-V_SMD_solvation_energy_kJ_per_mol": -368.1, "B3LYP-D4_zero_point_energy_kJ_per_mol": 356.3, "symmetry_number": 4, "searched": {"relaxations by the learned potential": 396, "constitutions ranked by DFT": 37, "forms that DFT began to relax": 8}, "other_forms": [{"form": "[Mn(HO₂)(H₂O)₄]⁺", "spin": "sextet", "shape": "trigonal bipyramidal", "donors": {"O of HO₂": 1, "H₂O": 4}, "the_ligands'_movable_protons_are_on": {"O": 1}, "free_energy_above_it_with_no_outer_waters_kJ_per_mol": {"ωB97M-V": 7.6, "PBE0-D3(BJ)": 3.7, "r²SCAN-D4": 7.8, "LC-ωPBE-D3(BJ)": 2.2}}, {"form": "[Mn(H₂O₂)(OH)(H₂O)₃]⁺", "spin": "sextet", "shape": "trigonal bipyramidal", "donors": {"OH of H₂O₂": 1, "H₂O": 3, "OH": 1}, "the_ligands'_movable_protons_are_on": {"O": 1, "O, bound to the centre": 1}, "free_energy_above_it_with_no_outer_waters_kJ_per_mol": {"ωB97M-V": 18.2, "PBE0-D3(BJ)": 10.5, "r²SCAN-D4": 17.1, "LC-ωPBE-D3(BJ)": 9.3}}], "B3LYP-D4_harmonic_wavenumbers_cm⁻¹": "36 48 54 61 67 72 95 99 102 109 112 115 115 167 211 214 256 259 270 274 287 304 327 331 333 365 382 457 462 473 477 490 806 895 1274 1568 1572 1574 1576 1578 3396 3742 3754 3756 3757 3757 3806 3832 3832 3833 3833", "B3LYP-D4_atoms_Å": "Mn 0.000 0.000 0.000; O -0.134 2.805 0.952; O -0.852 1.533 1.111; O 1.100 -1.512 -1.250; O 1.307 -0.753 1.675; O -1.486 -1.525 0.658; O 1.568 1.497 -0.632; O -1.302 0.323 -1.810; H 0.199 2.980 1.848; H 1.644 -1.161 -1.973; H 0.562 -2.213 -1.654; H 2.190 -1.069 1.423; H 1.458 -0.124 2.398; H -2.079 -1.893 -0.017; H -1.141 -2.290 1.146; H 1.571 1.751 -1.568; H 1.153 2.252 -0.146; H -1.723 1.196 -1.871; H -0.888 0.176 -2.675", "its_clusters_with_outer_waters": [{"hydrogen_bonds_given_to_the_outer_waters": 10, "hydrogen_bonds_taken_from_them": 6, "ωB97M-V_charge_on_them_e": 0.23, "B3LYP-D4_bonds_to_the_centre_Å": {"O of HO₂": [2.14], "H₂O": [2.204, 2.228, 2.243, 2.271, 2.273]}, "ωB97M-V_chemical_potential_less_that_with_no_outer_waters_kJ_per_mol": -25.8}], "the_first_cluster's_B3LYP-D4_atoms_Å": "Mn 0.000 0.000 0.000; O -0.406 2.959 0.374; O -0.962 1.703 0.868; O 1.082 -1.540 -1.191; O 1.349 -0.250 1.724; O -1.331 -1.478 1.036; O 1.431 1.494 -0.937; O -1.493 0.104 -1.710; H -0.274 3.496 1.201; H 0.855 -1.441 -2.142; H 0.753 -2.428 -0.912; H 2.179 -0.775 1.584; H 0.882 -0.618 2.502; H -2.271 -1.370 0.760; H -1.269 -1.363 2.016; H 1.267 1.631 -1.902; H 1.041 2.286 -0.499; H -1.586 1.068 -1.931; H -1.090 -0.310 -2.507; O -3.630 1.818 0.644; H -2.633 1.814 0.714; H -3.839 0.899 0.379; O 0.673 1.901 -3.546; H 1.125 2.530 -4.129; H -0.165 2.336 -3.265; O -0.047 -3.714 0.023; H -0.621 -3.039 0.453; H -0.650 -4.270 -0.494; O -0.622 -0.897 3.586; H -0.882 0.051 3.719; H -0.760 -1.348 4.432; O 0.187 -0.784 -3.706; H 0.050 -1.189 -4.575; H 0.439 0.156 -3.864; O 4.057 0.725 -0.535; H 3.136 1.040 -0.695; H 4.419 0.547 -1.416; O -1.532 2.799 -2.164; H -1.152 3.037 -1.290; H -2.487 3.045 -2.099; O -3.626 -0.852 -0.296; H -4.255 -1.454 -0.721; H -2.981 -0.583 -0.993; O 3.710 -1.427 1.114; H 3.907 -0.711 0.457; H 3.574 -2.226 0.583; O -4.175 3.216 -1.618; H -4.037 2.748 -0.751; H -4.427 4.122 -1.382; O -0.038 4.199 2.766; H -0.615 4.963 2.923; H -0.455 3.457 3.258; O -1.222 1.756 3.482; H -2.162 1.905 3.668; H -1.151 1.732 2.475"}], "run_times": ["a search by a learned potential (OrbMol-v2, with a cheap continuum), with single points by B3LYP-D4 in C-PCM water in PySCF, 4 runs (3 to 22 atoms): 18 to 297 s each on 8 vCPUs (AMD EPYC).", "relaxation of the likeliest forms by B3LYP-D4 in C-PCM water, in PySCF, 6 runs (16 to 22 atoms): 80 to 913 s each on 8 vCPUs (AMD EPYC, Intel Xeon).", "a search by a learned potential (OrbMol-v2, with a cheap continuum), with single points and forces by B3LYP-D4 in C-PCM water in PySCF, 3 runs (22 atoms): 282 to 367 s each on 8 vCPUs (AMD EPYC).", "relaxation of the likeliest forms by B3LYP-D4 in C-PCM water, in PySCF, 2 runs (3 atoms): 17 to 31 s each on 4 vCPUs (AMD EPYC).", "vibrations by B3LYP-D4 in C-PCM water, in PySCF, 2 runs (3 atoms): 5 to 7 s each on 4 vCPUs (AMD EPYC).", "def2-TZVPD single points in PySCF, in four functionals in SMD water, and in ωB97M-V also in C-PCM and a vacuum, 11 runs (3 to 22 atoms): 11 to 790 s each on 4 vCPUs (AMD EPYC, Intel Xeon).", "vibrations by B3LYP-D4 in C-PCM water, in PySCF, 7 runs (16 to 22 atoms): 174 to 562 s each on 16 vCPUs (AMD EPYC, Intel Xeon).", "a search of outer waters by a learned potential (OrbMol-v2, with a cheap continuum), 8 runs (39 to 58 atoms): 526 to 1,579 s each on 32 vCPUs (AMD EPYC, Intel Xeon).", "relaxation with outer waters by B3LYP-D4 in C-PCM water, in PySCF, 8 runs (39 to 58 atoms): 289 to 1,452 s each on 16 vCPUs (AMD EPYC, Intel Xeon).", "def2-TZVPD single points in PySCF, in three functionals in SMD water, 3 runs (55 atoms): 1,291 to 1,376 s each on 16 vCPUs (AMD EPYC, Intel Xeon).", "def2-TZVPD single points in PySCF, in three functionals in SMD water, 2 runs (58 atoms): 956 to 980 s each on 32 vCPUs (AMD EPYC, Intel Xeon).", "vibrations with outer waters by B3LYP-D4 in C-PCM water, in PySCF, 12 runs (39 to 55 atoms): 663 to 2,266 s each on 32 vCPUs (AMD EPYC, Intel Xeon).", "def2-TZVPD single points in PySCF, in three functionals in SMD water, 3 runs (39 atoms): 1,070 to 1,214 s each on 8 vCPUs (AMD EPYC)."]}